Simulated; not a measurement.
{"formula": "PdPt3Cu2", "space_group": "P-3m1", "property": "orbital make-up of the electronic states", "method": {"name": "r²SCAN, with Löwdin's projections of the states", "program": "our DFT code", "known_error": "In our tests on 61 crystals, our DFT code and VASP agreed within 0.05 eV on a centre and 1 point on a share nine times in ten, but another choice of orbitals often changes a share by 10 to 60% of itself, and typically moves a centre by 0.1 eV, or by 0.3 for an early metal's d and 0.7 for a metal's p."}, "notes": ["Our DFT code projects the states on free atoms' orbitals, made orthogonal by Löwdin's method, and our own script averages over energy, so counts and shares are approximate.", "A shell's centre is the mean energy of the middle 80% of its filled states, over all its element's atoms, and its marks are the means around their 10% and 90% points. Its count includes its share of the bonds, so a formally empty shell has one too.", "Energies are from the Fermi level, and states are counted down to −12 eV. A shell may have gaps between its marks, so its centre is a mean and needn't be a level. Weight in a distant band can pull a mark far out, and the centre too.", "Densities of states are of both spins, and are converged to about 5%, except beside narrow peaks and in dips. Those at the Fermi level are averaged over about 0.1 eV, so beside a steep edge they take in its tail.", "The rest of the states lies in shells that aren't named, such as most elements' outer s, or in no orbital, as between the atoms. Most metals' empty p shells aren't projected on, so their neighbours' counts and shares take in part of that weight.", "These states are calculated without spin–orbit coupling, which would split Pt 5d."], "caution": "The crystal's structure or ground state is in some doubt; see the notes after the results.", "structure": {"cell": {"a": 2.727, "c": 13.155}, "sites": [["Pd", "1a", 0, 0, 0], ["Pt", "1b", 0, 0, 0.5], ["Pt", "2d", "1/3", "2/3", 0.1785], ["Cu", "2d", "1/3", "2/3", 0.6614]], "relaxed_in": "r²SCAN", "starting_structure": "a calculated one from the Open Quantum Materials Database"}, "values": {"filled_shells": {"Pd 4d": {"electrons_per_atom": 9.2, "centre_eV": -2.58, "lower_mark_eV": -5.0, "upper_mark_eV": -0.5}, "Pt 5d": {"electrons_per_atom": 9.0, "centre_eV": -3.34, "lower_mark_eV": -5.8, "upper_mark_eV": -0.7}, "Cu 3d": {"electrons_per_atom": 9.8, "centre_eV": -2.27, "lower_mark_eV": -4.1, "upper_mark_eV": -1.0}}, "states_at_the_fermi_level_per_eV_per_atom": 0.78, "mean_states_per_eV_per_atom_in_ranges_from_the_fermi_level": {"−1.5 to 0 eV": 1.55, "−0.3 to 0 eV": 1.2, "0 to 0.3 eV": 0.65, "0 to 1.5 eV": 0.38}, "shares_at_the_fermi_level_percent": {"Pt 5d": 52, "Pd 4d": 28, "Cu 3d": 11, "the rest": 9}, "states_at_the_fermi_level_per_eV_per_atom_of_its_element": {"Pd 4d": 1.3, "Pt 5d": 0.81, "Cu 3d": 0.26}}, "ground_state": {"method": "r²SCAN", "program": "our DFT code", "energy_above_hull_meV_per_atom": 7, "magnetic_order": "ferromagnetic", "kind_of_order_is_decided_in_this_method": false}, "notes_on_the_results": {"notes": ["Within 1.5 eV of the Fermi level the density of states, per eV and atom and averaged over about 0.1 eV, is highest (2.00) at −1.40 eV. Within 1.5 eV of the Fermi level it is lowest (0.28) at the upper end of that range.", "The remaining notes are on the crystal's structure and ground state.", "The magnetic order is undecided, since the lowest states are too close to rank with confidence. DFT often gives a metal weak moments that the real one lacks, so this one's may not be real."]}, "run_times": {"this_property": ["Our DFT code, r²SCAN single point with density of states, 2 runs (6 atoms, 3,920-point k-mesh for the density of states, spin-polarised): 30 s (675 k-points) and 43 s (2,116 k-points) on 16 vCPUs (AMD EPYC)."]}}